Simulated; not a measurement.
{"formula": "GaAlS3", "space_group": "Cc", "property": "shifts of the vibrations at Γ with pressure", "method": {"name": "harmonic modes at Γ, from force constants by perturbation theory in r²SCAN, in cells with 2% less and more volume, with the shape and atoms relaxed", "program": "The DFT code, with our own scripts for the modes and their slopes", "known_error": "In our tests on 14 insulators without moments, half of 62 measured slopes, all under 10 cm⁻¹ per GPa, were met within 0.4, and nine in ten within 1.1."}, "notes": ["A Grüneisen parameter is −d ln ν/d ln V, and a slope is that times the frequency over the bulk modulus, both at zero pressure and 0 K.", "In our tests, two codes' Grüneisen parameters differed by up to 0.15 for lines above 170 cm⁻¹, and mostly by up to 0.4 for those from 90 to 150, and none under 90 was compared. For a line near 90 cm⁻¹ that pressure softens fast, they were −5.9 and −4.4.", "Polar modes are taken at their transverse frequencies.", "The cell's angles change too, so the axes' changes needn't add up to the volume's.", "The remaining notes are on the crystal's structure and ground state.", "The gap in r²SCAN is typically 20 to 30% too narrow, by our tests."], "caution": "The crystal's structure or ground state is in some doubt; see the notes after the results.", "values": {"highest_mode_slope_cm-1_per_GPa": 5.2, "highest_mode_gruneisen_parameter": 0.36, "least_gruneisen_parameter_of_modes_from_50_cm-1": 0.1, "modes": [{"frequency_cm-1": 83, "symmetry": "A′", "allowed_in": "Raman and infrared", "gruneisen_parameter": 0.1, "slope_cm-1_per_GPa": 0.2, "kinetic_energy_and_motion": "S 66%, Ga 25%"}, {"frequency_cm-1": 93, "symmetry": "A″", "allowed_in": "Raman and infrared", "gruneisen_parameter": 0.2, "slope_cm-1_per_GPa": 0.6, "kinetic_energy_and_motion": "Ga 50%, S 41%"}, {"frequency_cm-1": 95, "symmetry": "A′", "allowed_in": "Raman and infrared", "gruneisen_parameter": 0.1, "slope_cm-1_per_GPa": 0.3, "kinetic_energy_and_motion": "S 62%, Ga 27%"}, {"frequency_cm-1": 113, "symmetry": "A″", "allowed_in": "Raman and infrared", "gruneisen_parameter": 0.1, "slope_cm-1_per_GPa": 0.4, "kinetic_energy_and_motion": "Ga 48%, S 38%"}, {"frequency_cm-1": 119, "symmetry": "A″", "allowed_in": "Raman and infrared", "gruneisen_parameter": 1.0, "slope_cm-1_per_GPa": 3.4, "kinetic_energy_and_motion": "S 80%"}, {"frequency_cm-1": 130, "symmetry": "A′", "allowed_in": "Raman and infrared", "gruneisen_parameter": 0.3, "slope_cm-1_per_GPa": 1.1, "kinetic_energy_and_motion": "Ga 41%, S 36%, Al 23%"}, {"frequency_cm-1": 157, "symmetry": "A′", "allowed_in": "Raman and infrared", "gruneisen_parameter": 0.6, "slope_cm-1_per_GPa": 2.9, "kinetic_energy_and_motion": "S 59%, Ga 26%"}, {"frequency_cm-1": 164, "symmetry": "A″", "allowed_in": "Raman and infrared", "gruneisen_parameter": 1.1, "slope_cm-1_per_GPa": 5.0, "kinetic_energy_and_motion": "S 70%, Ga 20%"}, {"frequency_cm-1": 175, "symmetry": "A′", "allowed_in": "Raman and infrared", "gruneisen_parameter": 0.31, "slope_cm-1_per_GPa": 1.6, "kinetic_energy_and_motion": "S 58%, Al 24%, Ga 18%"}, {"frequency_cm-1": 185, "symmetry": "A″", "allowed_in": "Raman and infrared", "gruneisen_parameter": 0.28, "slope_cm-1_per_GPa": 1.5, "kinetic_energy_and_motion": "S 54%, Al 25%, Ga 21%"}, {"frequency_cm-1": 196, "symmetry": "A″", "allowed_in": "Raman and infrared", "gruneisen_parameter": 0.86, "slope_cm-1_per_GPa": 4.8, "kinetic_energy_and_motion": "S 63%, Ga 20%, Al 16%"}, {"frequency_cm-1": 228, "symmetry": "A′", "allowed_in": "Raman and infrared", "gruneisen_parameter": 1.5, "slope_cm-1_per_GPa": 9.7, "kinetic_energy_and_motion": "S 86%"}, {"frequency_cm-1": 290, "symmetry": "A″", "allowed_in": "Raman and infrared", "gruneisen_parameter": 0.64, "slope_cm-1_per_GPa": 5.3, "kinetic_energy_and_motion": "S 53%, Ga 35%; stretches Ga–S"}, {"frequency_cm-1": 300, "symmetry": "A′", "allowed_in": "Raman and infrared", "gruneisen_parameter": 0.82, "slope_cm-1_per_GPa": 7.0, "kinetic_energy_and_motion": "S 57%, Ga 34%; stretches Ga–S"}, {"frequency_cm-1": 319, "symmetry": "A″", "allowed_in": "Raman and infrared", "gruneisen_parameter": 0.67, "slope_cm-1_per_GPa": 6.1, "kinetic_energy_and_motion": "S 73%, Ga 19%; stretches Ga–S"}, {"frequency_cm-1": 322, "symmetry": "A′", "allowed_in": "Raman and infrared", "gruneisen_parameter": 0.64, "slope_cm-1_per_GPa": 5.8, "kinetic_energy_and_motion": "S 81%, Ga 16%; stretches Ga–S"}, {"frequency_cm-1": 344, "symmetry": "A″", "allowed_in": "Raman and infrared", "gruneisen_parameter": 0.72, "slope_cm-1_per_GPa": 7.0, "kinetic_energy_and_motion": "S 94%; stretches Ga–S"}, {"frequency_cm-1": 356, "symmetry": "A″", "allowed_in": "Raman and infrared", "gruneisen_parameter": 0.39, "slope_cm-1_per_GPa": 3.9, "kinetic_energy_and_motion": "S 89%"}, {"frequency_cm-1": 359, "symmetry": "A′", "allowed_in": "Raman and infrared", "gruneisen_parameter": 0.43, "slope_cm-1_per_GPa": 4.4, "kinetic_energy_and_motion": "S 91%; stretches Ga–S"}, {"frequency_cm-1": 385, "symmetry": "A′", "allowed_in": "Raman and infrared", "gruneisen_parameter": 0.37, "slope_cm-1_per_GPa": 4.0, "kinetic_energy_and_motion": "S 50%, Al 50%; stretches Al–S"}, {"frequency_cm-1": 393, "symmetry": "A″", "allowed_in": "Raman and infrared", "gruneisen_parameter": 0.51, "slope_cm-1_per_GPa": 5.6, "kinetic_energy_and_motion": "Al 52%, S 46%; stretches Al–S"}, {"frequency_cm-1": 400, "symmetry": "A′", "allowed_in": "Raman and infrared", "gruneisen_parameter": 0.33, "slope_cm-1_per_GPa": 3.7, "kinetic_energy_and_motion": "S 68%, Ga 17%; stretches Ga–S"}, {"frequency_cm-1": 401, "symmetry": "A″", "allowed_in": "Raman and infrared", "gruneisen_parameter": 0.42, "slope_cm-1_per_GPa": 4.7, "kinetic_energy_and_motion": "S 74%, Ga 22%; stretches Ga–S"}, {"frequency_cm-1": 408, "symmetry": "A″", "allowed_in": "Raman and infrared", "gruneisen_parameter": 0.54, "slope_cm-1_per_GPa": 6.2, "kinetic_energy_and_motion": "Al 67%, S 32%; stretches Al–S"}, {"frequency_cm-1": 412, "symmetry": "A′", "allowed_in": "Raman and infrared", "gruneisen_parameter": 0.63, "slope_cm-1_per_GPa": 7.4, "kinetic_energy_and_motion": "S 50%, Al 43%; stretches Al–S"}, {"frequency_cm-1": 491, "symmetry": "A″", "allowed_in": "Raman and infrared", "gruneisen_parameter": 0.4, "slope_cm-1_per_GPa": 5.5, "kinetic_energy_and_motion": "Al 57%, S 43%; stretches Al–S"}, {"frequency_cm-1": 502, "symmetry": "A′", "allowed_in": "Raman and infrared", "gruneisen_parameter": 0.36, "slope_cm-1_per_GPa": 5.2, "kinetic_energy_and_motion": "Al 64%, S 36%; stretches Al–S"}], "bulk_modulus_GPa": 35, "percent_change_of_axes_for_1_percent_of_volume": {"a": 0.46, "b": 0.37, "c": 0.18}}, "structure": {"cell": {"a": 11.277, "b": 6.476, "c": 7.04, "beta": 121.31}, "sites": [["Ga", "4a", 0, 0.0996, 0], ["Al", "4a", 0.1583, 0.4325, 0.4885], ["S", "4a", 0.127, 0.09, 0.3844], ["S", "4a", 0.2933, 0.4208, 0.8701], ["S", "4a", 0.4588, 0.0887, 0.3562]], "relaxed_in": "r²SCAN", "starting_structure": "a calculated one, made by putting other elements into a structure from the Materials Project or the Crystallography Open Database and relaxing it with the learned potential PET-OMat"}, "ground_state": {"method": "r²SCAN", "program": "dft", "energy_above_hull_meV_per_atom": 10, "magnetic_order": "none"}, "notes_on_the_results": {"notes": ["A separate calculation of its harmonic spectrum, by frozen waves, found no imaginary mode at its own wavevectors.", "The remaining notes are on the crystal's structure and ground state.", "The crystal lies 10 meV per atom above another structure of this formula, one built by analogy with a form of GaCrSe₃, in space group Pnma."]}, "run_times": {"this_property": ["r²SCAN relaxation in a fixed cell, 7 runs (10 atoms, 180 k-points): from 10 s (2 steps) to 27 s (5 steps) on 16 vCPUs (AMD EPYC), summing to 2.3 min.", "r²SCAN DFPT Γ-point phonons with their ground state, 3 runs (10 atoms, 72 k-points): 24 to 45 s each on 16 vCPUs (Intel Xeon), summing to 1.7 min.", "Together these used 64 vCPU-minutes."]}}